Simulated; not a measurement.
{"formula": "Rb2ZrS3", "space_group": "Cmcm", "property": "Bader charges", "method": {"name": "r²SCAN+rVV10, with Bader's analysis of the density", "program": "our DFT code", "known_error": "In our tests on over 100 crystals, our DFT code's and VASP's mean charges of an element differed by 0.01 e in the median, and by about 0.3 e at most, in perchlorates, where our DFT code's match a calculation with all the electrons."}, "notes": ["A Bader charge is not an oxidation state: in a salt it's usually smaller, and in an alloy it also counts how the atoms share the space.", "Our own script averages the atoms' charges, and gives any maximum of the density on a bond between two like atoms of a non-metal or metalloid to those atoms.", "The remaining notes are on the crystal's structure and ground state.", "The gap in r²SCAN+rVV10 is typically 20 to 30% too narrow, by our tests."], "values": {"mean_charges_e": {"Rb": 0.83, "Zr": 2.11, "S": -1.25}, "mean_basin_volumes_Å3": {"Rb": 29.2, "Zr": 13.8, "S": 36.8}}, "structure": {"cell": {"a": 12.181, "b": 8.785, "c": 6.828}, "sites": [["Rb", "8g", 0.1573, 0.1635, 0.25], ["Zr", "4c", 0, 0.586, 0.25], ["S", "4c", 0, 0.8534, 0.25], ["S", "8e", 0.3595, 0, 0]], "relaxed_in": "r²SCAN+rVV10", "starting_structure": "a calculated one, made by putting other elements into a structure from the Materials Project or the Crystallography Open Database and relaxing it with the learned potential PET-OMat"}, "ground_state": {"method": "r²SCAN+rVV10", "program": "our DFT code", "energy_above_hull_meV_per_atom": 0, "magnetic_order": "none"}, "run_times": {"this_property": ["Our DFT code, r²SCAN+rVV10 single point with Bader charges (12 atoms, 120 k-points): 49 s on 4 vCPUs (Intel Xeon)."]}}